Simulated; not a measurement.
{"formula": "AgSbTe2", "space_group": "R-3m", "property": "electron–phonon coupling and superconductivity", "method": {"name": "An attempt at harmonic phonons and their coupling to the electrons by linear response in r²SCAN, without spin–orbit coupling, and then at the isotropic Eliashberg equations, with an assumed μ* of 0.13, the conventional value (arXiv:cond-mat/9604124), which we take at the phonons' root mean square energy", "program": "dft", "known_error": "In our tests, several metals that have been made had an imaginary phonon in PBEsol, and of the 48 that didn't, three had one in r²SCAN."}, "notes": ["The second relaxation and the linear response have no dispersion forces.", "The remaining notes are on the crystal's structure and ground state.", "r²SCAN+rVV10 puts Cu's and Ag's filled d levels too high, so such a compound's gap is typically 0.6 to 1.1 eV too narrow, and can close."], "caution": "Some of these results are doubtful; see the notes after them.", "structure": {"cell": {"a": 4.314, "c": 20.698}, "sites": [["Ag", "3a", 0, 0, 0], ["Sb", "3b", 0, 0, 0.5], ["Te", "6c", 0, 0, 0.2541]], "relaxed_in": "r²SCAN+rVV10", "starting_structure": "a calculated one from the Materials Project"}, "values": {"electron_phonon_coupling_lambda": null, "superconducting_temperature_K": null}, "ground_state": {"method": "r²SCAN+rVV10", "program": "dft", "energy_above_hull_meV_per_atom": 11, "magnetic_order": "none"}, "notes_on_the_results": {"notes": ["No value is given. In r²SCAN it has an imaginary harmonic phonon, of 5.0i meV at q = (0, 0, 1.5) in the reciprocal axes of the cell that is given. The crystal may distort, or be held by its atoms' own motion, or the functional may be wrong. Over the two modes of that frequency, Te has 92% of the atoms' mean square displacement. That displacement is 100% in the plane of a and b. Of the mean square motion between Te and its nearest neighbours (Sb and Ag), 33% is along the bonds and the rest across them. There were 3 runs, in which the phonons' mesh, the k-points and the Fermi surface's mesh stood for supercells of the following widths. At 12, 37 and 98 Å, some phonons came out imaginary between the calculated wavevectors, and λ was 0.39. At 14, 29 and 115 Å, some phonons came out imaginary between the calculated wavevectors, and λ was 0.70. At 17, 34 and 103 Å, a calculated phonon was imaginary, at 5.0i meV. The last run that gave numbers is the one at 14, 29 and 115 Å.", "The run's numbers follow all the same. They may be far off.", "The DFT code relaxed the crystal again in r²SCAN, where its volume is 2.0% larger. Linear response gave its harmonic phonons and their coupling to the electrons, on a mesh that stands for a supercell 14 Å wide. The electrons' smearing of 0.4 eV, with which the phonons were calculated, can hide a weak charge-density wave. For the sums over the Fermi surface, the phonons and their coupling were interpolated onto a much denser mesh.", "Coupling: λ = 0.70, with 0.25 states per eV per atom at r²SCAN's Fermi level. The phonons that couple have a logarithmic mean of 6.1 meV and a root mean square of 7.3 meV, so λ⟨ω²⟩ = 37 meV². That product goes inversely as the mass of the atoms that move, so it weighs light atoms most, and compares the strength of scattering only between crystals of like masses. The highest phonon is 18.9 meV.", "Phonons under 5.8 meV give half of λ. By wavevector, the 26% of the zone that couples most strongly gives half. The three lowest of the 12 branches give 65%. By the atoms that move, Ag gives 0.16, Sb gives 0.12 and Te gives 0.42.", "Transition: the isotropic Eliashberg equations give 1.8 K with an assumed repulsion of μ* = 0.13 at the phonons' root mean square energy, 2.4 K with 0.10 and 1.2 K with 0.16. McMillan's formula gives 1.9 K, and Allen and Dynes's 2.0 K.", "The anisotropic equations, which let the gap vary over the Fermi surface as it can in a clean crystal, and follow the density of states away from the Fermi level, give 2.1 K. At a quarter of that temperature, the middle 90% of the states at the Fermi level have gaps of 0.21 to 0.40 meV, a spread of 64% of their mean.", "The coupling makes the electrons 1 + λ = 1.70 times as heavy, and with that their heat capacity over the temperature is γ = 4.07 mJ/(mol K²) per formula unit. The bands alone give a plasma energy of E = 2.3 eV and a Fermi speed of v = 0.48 × 10⁶ m/s, in the mean over directions. Without defects, the London penetration depth is then ħc√(1 + λ)/E = 110 nm. Mitrović's fit gives a superconducting gap of Δ = 0.273 meV for the isotropic transition, and so a coherence length of ħv/(πΔ(1 + λ)) = 217 nm.", "With an eighth of the points on the mesh for the Fermi surface, λ comes out within 1%, and the transition within 0.1 K. The full mesh's density of states is within 3% of the converged one. These numbers are from the run at 14, 29 and 115 Å. At q = (0, 0, 1.5) and q = (0.5, 0, 0.5) in the reciprocal axes of the cell that is given, where a distortion would double the primitive cell, the phonons are merely interpolated, so an instability there could be missed. The usual correction of the interpolated phonons, from a finer mesh of k-points, couldn't be had, so they are interpolated plainly, which can put λ a fifth or more off."]}, "run_times": {"this_property": ["r²SCAN single point (4 atoms, 108 k-points): 5 s on 4 vCPUs (AMD EPYC).", "r²SCAN relaxation (4 atoms, 392 k-points, 5 steps): 14 s on 4 vCPUs (AMD EPYC).", "r²SCAN relaxation (4 atoms, 2,048 k-points, 3 steps): 10 s on 16 vCPUs (AMD EPYC).", "r²SCAN DFPT electron–phonon coupling with its ground state, Boltzmann resistivity and Eliashberg equations (4 atoms, 432 k-points, 16-point q-mesh, 8,192-point fine k- and q-mesh): 3.8 min on 60 vCPUs (Intel Xeon).", "r²SCAN DFPT electron–phonon coupling with its ground state, Boltzmann resistivity and Eliashberg equations (4 atoms, 200 k-points, 25-point q-mesh, 12,800-point fine k- and q-mesh): 27 min on 16 vCPUs (AMD EPYC).", "r²SCAN DFPT electron–phonon coupling with its ground state, Boltzmann resistivity and Eliashberg equations, stopped early after an imaginary phonon (4 atoms, 256 k-points, 32-point q-mesh): 61 s on 60 vCPUs (Intel Xeon).", "Together these used 12 vCPU-hours."]}}